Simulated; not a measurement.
{"series": "On the (10-14) face of a dichloride of the CdCl₂ type, a metal atom takes 2 OiPr in exchange for the surface's halide", "what_changes": "the compound", "about": "These values are gathered from the members' own records, and the series may have further members that aren't given here. A pair of members is compared in the methods that have both. The methods disagree on it if two put it in opposite orders, each by more than any stated margin, and it's otherwise too close to tell if one is within that margin. Signs are counted likewise. A percentage is null where the mean size is within the margin. Agreement between methods doesn't show that they're right.", "quantities": [{"quantity": "the energy to take up the last ligand from its acid, in eV", "methods_and_checks": ["A model of a step in thermal atomic layer etching. Materials and reagents are varied systematically, so this pair needn't be a known or workable etch. Each value is the energy of its equation's right side less the left, so a large positive one is a very unfavourable step. What isn't in square brackets is a gas. Each gas is the one written molecule, though some would condense or form dimers, as those of Al and Ga do strongly. Plane-wave PAW DFT, with no zero-point terms. Learned potentials proposed the structures, r²SCAN+rVV10 converged them, and any other method is a single point on those. RPBE has no dispersion term, so can put a state that dispersion binds, as it does a large adsorbed molecule, far too high. This sort missed our check against the temperatures at which chlorosilanes and TiCl₄ begin to etch fluoride powders, which tests only an order. Over 17 cases, the energy of an atom's whole removal from one flat face in r²SCAN+rVV10 put 28 of 38 like pairs (74%) in the measured order, where the mark was 75% and chance gives 50%. Those cases rest on seven slabs, and no other ligand or sort of surface was tested. With two or more ligands on the atom, one search alone can miss a far lower form. "], "members": [{"member": "MgCl₂", "note": "[Mg with 1 OiPr] + iPrOH → [Mg with 2 OiPr] + HCl. OiPr is isopropoxide.", "r²SCAN+rVV10": 0.35, "HSE06-D3(BJ)": 0.38, "rev-vdW-DF2": 0.32, "RPBE": 0.81, "ωB97M-V": 0.3}, {"member": "MnCl₂", "note": "[Mn with 1 OiPr] + iPrOH → [Mn with 2 OiPr] + HCl. OiPr is isopropoxide.", "r²SCAN+rVV10": 0.51, "HSE06-D3(BJ)": 0.57, "rev-vdW-DF2": 0.47, "RPBE": 0.98, "ωB97M-V": 0.5}, {"member": "NiCl₂", "note": "[Ni with 1 OiPr] + iPrOH → [Ni with 2 OiPr] + HCl. OiPr is isopropoxide. HSE06-D3(BJ) is less sure here.", "r²SCAN+rVV10": 0.72, "HSE06-D3(BJ)": 0.8, "rev-vdW-DF2": 0.7, "RPBE": 1.19, "ωB97M-V": 0.63}], "agreement": {"margin": 0.03, "all methods but RPBE": {"on_each_member's_sign": {"agree": 3, "disagree": 0}, "on_each_pair's_order": {"agree": 3, "disagree": 0}}, "all methods": {"on_each_member's_sign": {"agree": 3, "disagree": 0}, "on_each_pair's_order": {"agree": 3, "disagree": 0}}, "HSE06-D3(BJ) against r²SCAN+rVV10": {"on_each_member's_sign": {"agree": 3, "disagree": 0}, "on_each_pair's_order": {"agree": 3, "disagree": 0}, "mean_difference": 0.0567, "mean_absolute_difference_as_percent_of_the_mean_size": 10.8, "mean_absolute_difference_in_changes_between_members_as_percent_of_their_mean_size": 13.5}, "rev-vdW-DF2 against r²SCAN+rVV10": {"on_each_member's_sign": {"agree": 3, "disagree": 0}, "on_each_pair's_order": {"agree": 3, "disagree": 0}, "mean_difference": -0.03, "mean_absolute_difference_as_percent_of_the_mean_size": 5.7, "mean_absolute_difference_in_changes_between_members_as_percent_of_their_mean_size": 5.4}, "ωB97M-V against r²SCAN+rVV10": {"on_each_member's_sign": {"agree": 3, "disagree": 0}, "on_each_pair's_order": {"agree": 3, "disagree": 0}, "mean_difference": -0.05, "mean_absolute_difference_as_percent_of_the_mean_size": 9.5, "mean_absolute_difference_in_changes_between_members_as_percent_of_their_mean_size": 21.6}, "RPBE against r²SCAN+rVV10": {"on_each_member's_sign": {"agree": 3, "disagree": 0}, "on_each_pair's_order": {"agree": 3, "disagree": 0}, "mean_difference": 0.467, "mean_absolute_difference_as_percent_of_the_mean_size": 88.6, "mean_absolute_difference_in_changes_between_members_as_percent_of_their_mean_size": 2.7}}}, {"quantity": "the energy for the atom to leave with its ligands, in eV", "methods_and_checks": ["A model of a step in thermal atomic layer etching. Materials and reagents are varied systematically, so this pair needn't be a known or workable etch. Each value is the energy of its equation's right side less the left, so a large positive one is a very unfavourable step. What isn't in square brackets is a gas. Each gas is the one written molecule, though some would condense or form dimers, as those of Al and Ga do strongly. Plane-wave PAW DFT, with no zero-point terms. Learned potentials proposed the structures, r²SCAN+rVV10 converged them, and any other method is a single point on those. RPBE has no dispersion term, so can put a state that dispersion binds, as it does a large adsorbed molecule, far too high. This sort missed our check against the temperatures at which chlorosilanes and TiCl₄ begin to etch fluoride powders, which tests only an order. Over 17 cases, the energy of an atom's whole removal from one flat face in r²SCAN+rVV10 put 28 of 38 like pairs (74%) in the measured order, where the mark was 75% and chance gives 50%. Those cases rest on seven slabs, and no other ligand or sort of surface was tested. With two or more ligands on the atom, one search alone can miss a far lower form. "], "members": [{"member": "MgCl₂", "note": "[Mg with 2 OiPr] → [vacancy] + Mg(OiPr)₂.", "r²SCAN+rVV10": 4.44, "HSE06-D3(BJ)": 4.5, "rev-vdW-DF2": 4.03, "RPBE": 1.98, "ωB97M-V": 4.55}, {"member": "MnCl₂", "note": "[Mn with 2 OiPr] → [vacancy] + Mn(OiPr)₂.", "r²SCAN+rVV10": 3.52, "HSE06-D3(BJ)": 3.69, "rev-vdW-DF2": 2.83, "RPBE": 0.64, "ωB97M-V": 4.0}, {"member": "NiCl₂", "note": "[Ni with 2 OiPr] → [vacancy] + Ni(OiPr)₂. HSE06-D3(BJ) is less sure here.", "r²SCAN+rVV10": 3.55, "HSE06-D3(BJ)": 3.35, "rev-vdW-DF2": 2.51, "RPBE": 0.11, "ωB97M-V": 3.92}], "agreement": {"margin": 0.03, "all methods but RPBE": {"on_each_member's_sign": {"agree": 3, "disagree": 0}, "on_each_pair's_order": {"agree": 2, "disagree": 0, "too_close_to_tell": 1}}, "all methods": {"on_each_member's_sign": {"agree": 3, "disagree": 0}, "on_each_pair's_order": {"agree": 2, "disagree": 0, "too_close_to_tell": 1}}, "HSE06-D3(BJ) against r²SCAN+rVV10": {"on_each_member's_sign": {"agree": 3, "disagree": 0}, "on_each_pair's_order": {"agree": 2, "disagree": 0, "too_close_to_tell": 1}, "mean_difference": 0.01, "mean_absolute_difference_as_percent_of_the_mean_size": 3.7, "mean_absolute_difference_in_changes_between_members_as_percent_of_their_mean_size": 40.2}, "rev-vdW-DF2 against r²SCAN+rVV10": {"on_each_member's_sign": {"agree": 3, "disagree": 0}, "on_each_pair's_order": {"agree": 2, "disagree": 0, "too_close_to_tell": 1}, "mean_difference": -0.713, "mean_absolute_difference_as_percent_of_the_mean_size": 18.6, "mean_absolute_difference_in_changes_between_members_as_percent_of_their_mean_size": 68.5}, "ωB97M-V against r²SCAN+rVV10": {"on_each_member's_sign": {"agree": 3, "disagree": 0}, "on_each_pair's_order": {"agree": 2, "disagree": 0, "too_close_to_tell": 1}, "mean_difference": 0.32, "mean_absolute_difference_as_percent_of_the_mean_size": 8.3, "mean_absolute_difference_in_changes_between_members_as_percent_of_their_mean_size": 40.2}, "RPBE against r²SCAN+rVV10": {"on_each_member's_sign": {"agree": 3, "disagree": 0}, "on_each_pair's_order": {"agree": 2, "disagree": 0, "too_close_to_tell": 1}, "mean_difference": -2.93, "mean_absolute_difference_as_percent_of_the_mean_size": 76.3, "mean_absolute_difference_in_changes_between_members_as_percent_of_their_mean_size": 106.5}}}, {"quantity": "the energy of the whole removal from this site, in eV", "methods_and_checks": ["A model of a step in thermal atomic layer etching. Materials and reagents are varied systematically, so this pair needn't be a known or workable etch. Each value is the energy of its equation's right side less the left, so a large positive one is a very unfavourable step. What isn't in square brackets is a gas. Each gas is the one written molecule, though some would condense or form dimers, as those of Al and Ga do strongly. Plane-wave PAW DFT, with no zero-point terms. Learned potentials proposed the structures, r²SCAN+rVV10 converged them, and any other method is a single point on those. RPBE has no dispersion term, so can put a state that dispersion binds, as it does a large adsorbed molecule, far too high. This sort missed our check against the temperatures at which chlorosilanes and TiCl₄ begin to etch fluoride powders, which tests only an order. Over 17 cases, the energy of an atom's whole removal from one flat face in r²SCAN+rVV10 put 28 of 38 like pairs (74%) in the measured order, where the mark was 75% and chance gives 50%. Those cases rest on seven slabs, and no other ligand or sort of surface was tested. With two or more ligands on the atom, one search alone can miss a far lower form. "], "members": [{"member": "MgCl₂", "note": "[surface] + 2 iPrOH → [vacancy] + Mg(OiPr)₂ + 2 HCl.", "r²SCAN+rVV10": 5.13, "HSE06-D3(BJ)": 5.27, "rev-vdW-DF2": 4.67, "RPBE": 3.77, "ωB97M-V": 5.13}, {"member": "MnCl₂", "note": "[surface] + 2 iPrOH → [vacancy] + Mn(OiPr)₂ + 2 HCl.", "r²SCAN+rVV10": 4.51, "HSE06-D3(BJ)": 4.85, "rev-vdW-DF2": 3.78, "RPBE": 2.78, "ωB97M-V": 4.94}, {"member": "NiCl₂", "note": "[surface] + 2 iPrOH → [vacancy] + Ni(OiPr)₂ + 2 HCl.", "r²SCAN+rVV10": 4.75, "HSE06-D3(BJ)": 4.79, "rev-vdW-DF2": 3.8, "RPBE": 2.66, "ωB97M-V": 4.98}], "agreement": {"margin": 0.03, "all methods but RPBE": {"on_each_member's_sign": {"agree": 3, "disagree": 0}, "on_each_pair's_order": {"agree": 2, "disagree": 1}}, "all methods": {"on_each_member's_sign": {"agree": 3, "disagree": 0}, "on_each_pair's_order": {"agree": 2, "disagree": 1}}, "HSE06-D3(BJ) against r²SCAN+rVV10": {"on_each_member's_sign": {"agree": 3, "disagree": 0}, "on_each_pair's_order": {"agree": 2, "disagree": 1}, "mean_difference": 0.173, "mean_absolute_difference_as_percent_of_the_mean_size": 3.6, "mean_absolute_difference_in_changes_between_members_as_percent_of_their_mean_size": 48.4}, "rev-vdW-DF2 against r²SCAN+rVV10": {"on_each_member's_sign": {"agree": 3, "disagree": 0}, "on_each_pair's_order": {"agree": 2, "disagree": 0, "too_close_to_tell": 1}, "mean_difference": -0.713, "mean_absolute_difference_as_percent_of_the_mean_size": 14.9, "mean_absolute_difference_in_changes_between_members_as_percent_of_their_mean_size": 79.0}, "ωB97M-V against r²SCAN+rVV10": {"on_each_member's_sign": {"agree": 3, "disagree": 0}, "on_each_pair's_order": {"agree": 3, "disagree": 0}, "mean_difference": 0.22, "mean_absolute_difference_as_percent_of_the_mean_size": 4.6, "mean_absolute_difference_in_changes_between_members_as_percent_of_their_mean_size": 69.4}, "RPBE against r²SCAN+rVV10": {"on_each_member's_sign": {"agree": 3, "disagree": 0}, "on_each_pair's_order": {"agree": 2, "disagree": 1}, "mean_difference": -1.73, "mean_absolute_difference_as_percent_of_the_mean_size": 36.0, "mean_absolute_difference_in_changes_between_members_as_percent_of_their_mean_size": 117.7}}}, {"quantity": "the energy of the whole removal from the bulk crystal, in eV", "methods_and_checks": ["A model of a step in thermal atomic layer etching. Materials and reagents are varied systematically, so this pair needn't be a known or workable etch. Each value is the energy of its equation's right side less the left, so a large positive one is a very unfavourable step. What isn't in square brackets is a gas. Each gas is the one written molecule, though some would condense or form dimers, as those of Al and Ga do strongly. Plane-wave PAW DFT, with no zero-point terms. Learned potentials proposed the structures, r²SCAN+rVV10 converged them, and any other method is a single point on those. RPBE has no dispersion term, so can put a state that dispersion binds, as it does a large adsorbed molecule, far too high. This sort missed our check against the temperatures at which chlorosilanes and TiCl₄ begin to etch fluoride powders, which tests only an order. Over 17 cases, the energy of an atom's whole removal from one flat face in r²SCAN+rVV10 put 28 of 38 like pairs (74%) in the measured order, where the mark was 75% and chance gives 50%. Those cases rest on seven slabs, and no other ligand or sort of surface was tested. With two or more ligands on the atom, one search alone can miss a far lower form. "], "members": [{"member": "MgCl₂", "note": "[Mg's share of the crystal] + 2 iPrOH → Mg(OiPr)₂ + 2 HCl.", "r²SCAN+rVV10": 4.45, "HSE06-D3(BJ)": 4.57, "rev-vdW-DF2": 4.02, "RPBE": 3.31, "ωB97M-V": 4.44}, {"member": "MnCl₂", "note": "[Mn's share of the crystal] + 2 iPrOH → Mn(OiPr)₂ + 2 HCl.", "r²SCAN+rVV10": 3.99, "HSE06-D3(BJ)": 4.25, "rev-vdW-DF2": 3.37, "RPBE": 2.57, "ωB97M-V": 4.32}, {"member": "NiCl₂", "note": "[Ni's share of the crystal] + 2 iPrOH → Ni(OiPr)₂ + 2 HCl.", "r²SCAN+rVV10": 3.94, "HSE06-D3(BJ)": 4.05, "rev-vdW-DF2": 3.08, "RPBE": 2.16, "ωB97M-V": 4.13}], "agreement": {"margin": 0.03, "all methods but RPBE": {"on_each_member's_sign": {"agree": 3, "disagree": 0}, "on_each_pair's_order": {"agree": 3, "disagree": 0}}, "all methods": {"on_each_member's_sign": {"agree": 3, "disagree": 0}, "on_each_pair's_order": {"agree": 3, "disagree": 0}}, "HSE06-D3(BJ) against r²SCAN+rVV10": {"on_each_member's_sign": {"agree": 3, "disagree": 0}, "on_each_pair's_order": {"agree": 3, "disagree": 0}, "mean_difference": 0.163, "mean_absolute_difference_as_percent_of_the_mean_size": 4.0, "mean_absolute_difference_in_changes_between_members_as_percent_of_their_mean_size": 29.4}, "rev-vdW-DF2 against r²SCAN+rVV10": {"on_each_member's_sign": {"agree": 3, "disagree": 0}, "on_each_pair's_order": {"agree": 3, "disagree": 0}, "mean_difference": -0.637, "mean_absolute_difference_as_percent_of_the_mean_size": 15.4, "mean_absolute_difference_in_changes_between_members_as_percent_of_their_mean_size": 84.3}, "ωB97M-V against r²SCAN+rVV10": {"on_each_member's_sign": {"agree": 3, "disagree": 0}, "on_each_pair's_order": {"agree": 3, "disagree": 0}, "mean_difference": 0.17, "mean_absolute_difference_as_percent_of_the_mean_size": 4.3, "mean_absolute_difference_in_changes_between_members_as_percent_of_their_mean_size": 66.7}, "RPBE against r²SCAN+rVV10": {"on_each_member's_sign": {"agree": 3, "disagree": 0}, "on_each_pair's_order": {"agree": 3, "disagree": 0}, "mean_difference": -1.45, "mean_absolute_difference_as_percent_of_the_mean_size": 35.1, "mean_absolute_difference_in_changes_between_members_as_percent_of_their_mean_size": 125.5}}}]}